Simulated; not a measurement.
{"formula": "Hf3PtAl3Si2", "space_group": "P-62m", "property": "relaxed structure and formation energy", "method": {"name": "r²SCAN", "program": "dft", "known_error": "On alloys and other crystals with few anions or none in our tests, it missed measured formation enthalpies by 0.05 eV per atom and volumes by 1.5% on average. Its competing phases and elements may have used any of our builds. Put on one zero, their energies agreed within 0.13 meV per atom in nine of ten, but about one magnetic run in fifty ended in another state."}, "notes": ["A learned potential took the relaxation's first steps, and DFT finished it. No distortion of lower symmetry was looked for, except any that an order of spins or orbitals brings, so the crystal may be unstable against one.", "The values with spin–orbit coupling rest on a further run, with no atom moved. All the others leave it out.", "The hull is built from a list of measured and predicted phases of these elements, in the same method. Most of those were relaxed by a learned potential and then loosely by DFT, which in a few left the potential's cell as it was.", "In our tests the cohesive energies of 22 transition metals missed by 0.4 eV per atom on average, and a compound carries its elements' errors in proportion.", "The states at the Fermi level are averaged over about 0.1 eV.", "The formation energy is relative to hcp Hf, fcc Pt, fcc Al and diamond Si.", "Our list of phases has no other structure of this formula, so none was compared."], "structure": {"cell": {"a": 6.704, "c": 3.849}, "sites": [["Hf", "3f", 0.4114, 0, 0], ["Pt", "1a", 0, 0, 0], ["Al", "3g", 0.7504, 0, 0.5], ["Si", "2d", "1/3", "2/3", 0.5]], "relaxed_in": "r²SCAN", "before_relaxation": {"source": "a calculated one from the Alexandria database", "space_group": "P-62m", "cell": {"a": 6.727, "c": 3.874}, "sites": [["Hf", "3f", 0.4131, 0, 0], ["Pt", "1a", 0, 0, 0], ["Al", "3g", 0.7501, 0, 0.5], ["Si", "2d", "1/3", "2/3", 0.5]]}}, "values": {"formation_energy_eV_per_atom": -0.753, "energy_above_hull_meV_per_atom": 98, "cohesive_energy_eV_per_atom": 5.74, "band_gap_eV": 0.0, "states_at_fermi_level_per_eV_per_atom": 0.71, "unenhanced_sommerfeld_coefficient_mJ_per_K2_per_mol_of_atoms": 1.66, "density_g_per_cm3": 9.62, "volume_Å3_per_atom": 16.64, "magnetic_order": "none", "formation_energy_with_spin_orbit_eV_per_atom": -0.756, "band_gap_with_spin_orbit_eV": 0.0, "states_at_fermi_level_with_spin_orbit_per_eV_per_atom": 0.62, "dimensions_of_bonding": 3, "is_polar": false, "nearest_neighbours_Å": {"Pt–Al": 2.55, "Al–Si": 2.56, "Hf–Pt": 2.76}, "neighbours": {"Hf": "1 Pt at 2.76 Å, 4 Si at 2.79 Å, 6 Al (2 at 2.98 and 4 at 3.08 Å) and 4 Hf at 3.51 Å", "Pt": "6 Al at 2.55 Å and 3 Hf at 2.76 Å", "Al": "2 Pt at 2.55 Å, 2 Si at 2.56 Å, 2 Al at 2.90 Å and 6 Hf (2 at 2.98 and 4 at 3.08 Å)", "Si": "3 Al at 2.56 Å and 6 Hf at 2.79 Å"}, "shortest_distances_of_other_pairs_Å": {"Pt–Pt": 3.85, "Si–Si": 3.85}, "lowest_mixture_of_other_formulas": [{"formula": "HfSi", "space_group": "Pnma", "share_of_atoms": 0.444, "formation_energy_eV_per_atom": -0.857, "structure_is_from": "the Materials Project"}, {"formula": "Hf6Pt7Al16", "space_group": "Fm-3m", "share_of_atoms": 0.403, "formation_energy_eV_per_atom": -0.948, "structure_is_from": "the Materials Project"}, {"formula": "HfAl3", "space_group": "I4/mmm", "share_of_atoms": 0.111, "formation_energy_eV_per_atom": -0.439, "structure_is_from": "the Materials Project"}, {"formula": "PtAl2", "space_group": "Fm-3m", "share_of_atoms": 0.042, "formation_energy_eV_per_atom": -0.966, "structure_is_from": "the Materials Project"}], "energy_above_that_mixture_meV_per_atom": 98}, "notes_on_the_results": {"notes": ["No lower state came from starting with parallel or opposed spins."]}, "run_times": {"relaxation_and_ground_state": ["The learned potential PET-MAD, first guess at the structure, which DFT may not use (9 atoms): 11 s on 4 vCPUs (AMD EPYC).", "r²SCAN single point, 11 runs: from 7 s (9 atoms, 324 k-points, light settings) to 45 s (18 atoms, 135 k-points, spin-polarised, light settings) on 4 vCPUs (Intel Xeon), summing to 4.3 min.", "r²SCAN single point, 3 runs (18 atoms, spin-polarised, light settings): from 18 s (180 k-points) to 41 s (162 k-points) on 16 vCPUs, summing to 84 s.", "r²SCAN relaxation (9 atoms, 360 k-points, 9 steps): 75 s on 4 vCPUs (Intel Xeon).", "r²SCAN single point with band energies (9 atoms, 360 k-points, bands at 144 k-points): 11 s on 16 vCPUs (Intel Xeon).", "r²SCAN single point with density of states (9 atoms, 200 k-points, 1,600-point k-mesh for the density of states): 28 s on 4 vCPUs (Intel Xeon).", "r²SCAN+SOC single point with density of states (9 atoms, 200 k-points, 1,600-point k-mesh for the density of states): 24 s on 16 vCPUs (Intel Xeon).", "Together these used 57 vCPU-minutes."]}}